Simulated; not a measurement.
{"formula": "YMoC2", "space_group": "Pnma", "property": "dilute substitutional solute", "of": {"solute": "Ni"}, "method": {"name": "r²SCAN supercell, relaxed in a fixed cell and corrected for its strain", "program": "dft", "known_error": "In pure non-magnetic metals, plain r²SCAN missed 22 measured heats of solution by 0.13 eV on average and up to 0.5, 32 changes of volume by 0.6 Å³ and up to 3.8, with transition metals' the worst, and 18 bindings with a vacancy by 0.07 eV and up to 0.2, and all three heats at saturation were 0.3 to 0.7 eV too high; no compound was checked."}, "notes": ["One atom of Ni took the place of one of C or Mo or Y in a supercell of 96 atoms that repeats every 11.4 Å, and the atoms were relaxed in the fixed cell. Each of four unlike sites was calculated.", "An element's sites are numbered in the order in which the structure lists them."], "structure": {"cell": {"a": 5.704, "b": 3.394, "c": 10.758}, "sites": [["Y", "4c", 0.0873, 0.25, 0.1378], ["Mo", "4c", 0.4011, 0.25, 0.8897], ["C", "4c", 0.1573, 0.25, 0.7526], ["C", "4c", 0.221, 0.25, 0.4821]], "relaxed_in": "r²SCAN", "starting_structure": "a calculated one from the Materials Project"}, "values": {"replaces": "C", "site": ["C", "4c", 0.1573, 0.25, 0.7526], "heat_of_solution_from_its_element_eV": 1.12, "chemical_potential_of_the_replaced_atom_for_that_heat_from_its_element_eV": 0.0, "heat_of_solution_at_saturation_eV": 1.62, "change_of_volume_Å3_per_solute_atom": 7.6}, "ground_state": {"method": "r²SCAN", "program": "dft", "energy_above_hull_meV_per_atom": 29, "magnetic_order": "none"}, "notes_on_the_results": {"notes": ["Its heat of solution on C1 is 1.12 eV, counted from ferromagnetic fcc Ni (space group Fm-3m). By these energies the host lies above a mixture of other phases, and so can't grow in equilibrium. The conditions that those would set stand in for its growth, and of them the one that favours the solute most is taken, with a chemical potential, counted from the element at 0 K, of 0.00 eV for C, in equilibrium with elemental C. The heat would be 1.85 eV on C2, 2.20 eV on Mo and 2.91 eV on Y, in the growth that favours each. At saturation the heat on C1 is 1.62 eV, with chemical potentials, counted from the elements at 0 K, of −0.50 eV for Ni and 0.00 eV for C, in equilibrium with elemental C, solid Y₂Mo₂C₃ (structure by analogy), solid MoC from the Materials Project and solid YNiC₂ from the Materials Project. That heat depends on how stable solid Y₂Mo₂C₃ really is, for which only a predicted structure was used. The higher the heat at saturation, the less dissolves. The host lies 29 meV per atom above its competing phases of other formulas, and is taken as level with them for the chemical potentials, which is a convention: setting them by the host and some of those phases could move a heat by many times that much.", "With the Ni on C1, relaxing moves the nearest atoms: 2 Mo by 0.20 to 0.30 Å outwards. The Ni ends 0.52 Å off the site, and as nearest neighbours has 2 C at 2.19 to 2.34 Å, 2 Mo at 2.36 to 2.43 Å and 2 Y at 2.42 Å. By the cell's stress and the host's bulk modulus, each atom of Ni would swell the crystal by 7.6 Å³, or 58% of a mean atom's volume. For the fixed cell's strain, 0.02 eV has been taken off its energy there. The Ni has next to no moment.", "On C2 the Ni would change the volume by +11.1 Å³, and has 3 Mo at 2.27 to 2.35 Å and 1 Y at 2.69 Å. On Mo it would change the volume by −2.2 Å³, and has 5 C at 2.00 to 2.22 Å. On Y it would change the volume by −0.7 Å³, ends 1.12 Å off the site, and has 3 C at 1.90 Å.", "No site between the atoms was calculated. Each cell was relaxed again after the Ni had been pushed 0.3 Å off its place, so that no symmetry could hold it. That gained no more than 0.02 eV. A lower form may still have been missed. Zero-point motion and the entropy of vibrations are left out."]}, "run_times": {"this_property": ["Choice of a supercell: 2 s on 16 vCPUs (AMD EPYC).", "r²SCAN single point, 11 runs: from 8 s (16 atoms, 750 k-points) to 9.1 min (96 atoms, 5×5×5 k-mesh) on 16 vCPUs, summing to 36 min.", "r²SCAN relaxation in a fixed cell, 20 runs (96 atoms, 3×3×3 k-mesh): from 44 s (4 steps) to 9.8 min (spin-polarised, 11 steps) on 16 vCPUs, summing to 87 min.", "Together these used 33 vCPU-hours.", "Its runs, timed or not, include those on the perfect crystal, but not any shared ones behind its elements' energies and its competing phases."]}}